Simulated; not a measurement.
{"formula": "YbAs", "space_group": "Fm-3m", "property": "relaxed structure and ground state", "method": {"name": "LDA", "program": "dft", "in_general": "The crystal is relaxed with density functional theory in a plane-wave PAW code, using LDA, the local density approximation, with spin. DFT starts from a learned potential's guess (PET-MAD or PET-OMat) where that lies near the starting structure, and from the starting structure too where the guess goes far. A few collinear magnetic orders are tried wherever a moment survives, and the relaxation keeps the starting symmetry unless such an order lowers it. All this is at 0 K, for perfectly ordered crystals, without zero-point energy, spin–orbit coupling, a Hubbard U or long-range dispersion forces.", "caveats": ["Its PAW files were made for PBE, and in tests two programs' LDA formation energies typically differed by 0.01 eV per atom, and by 0.02 in oxides."]}, "notes": ["Yb's 4f electrons are in the valence. Functionals often place such levels poorly, and we haven't tested LDA on them."], "values": {"volume_Å3_per_atom": 22.22, "density_g_per_cm3": 9.26, "formation_energy_eV_per_atom": -1.219, "band_gap_eV": 0.0, "magnetic_order": "none"}, "structure": {"cell": {"a": 5.623}, "sites": [["Yb", "4a", 0, 0, 0], ["As", "4b", 0.5, 0.5, 0.5]], "relaxed_in": "LDA", "starting_structure": "a measured one from the Crystallography Open Database", "before_relaxation": {"space_group": "Fm-3m", "cell": {"a": 5.698}, "sites": [["Yb", "4a", 0, 0, 0], ["As", "4b", 0.5, 0.5, 0.5]]}}, "measured": ["Measured at an unlisted temperature: a = 5.698 Å (Wyckoff, Crystal Structures, volume 1, 1963; COD 9008770). The relaxed volume is 3.9% smaller."], "notes_on_the_results": {"notes": ["Relaxed YbAs: space group Fm-3m, 2 atoms in the primitive cell, 22.22 Å³ per atom, 9.26 g/cm³", "Neighbours: Yb has 6 As at 2.81 Å [YbAs₆ octahedron]. As has 6 Yb at 2.81 Å. The shortest Yb–Yb distance is 3.98 Å.", "Formation energy: −1.219 eV per atom, from fcc Yb (space group Fm-3m) and grey As (space group R-3m).", "Magnetism: no moments. No lower state came from starting with parallel or opposed spins.", "Band gap (LDA): none, so it is a metal. The density of states at the Fermi level, averaged over about 0.1 eV, is 1.43 per eV per atom."]}, "run_times": {"this_calculation": ["LDA single point, 8 runs: from 1 s (2 atoms, 11×11×11 k-mesh, light settings) to 26 s (4 atoms, 864 k-points, spin-polarised, light settings) on 4 vCPUs (AMD EPYC), summing to 58 s.", "LDA relaxation, 2 runs (2 atoms): 6 s (12×12×12 k-mesh, 5 steps) and 7 s (17×17×17 k-mesh, 4 steps) on 4 vCPUs (AMD EPYC).", "LDA single point with band energies (2 atoms, 1,024 k-points, bands at 177 k-points): 2 s on 4 vCPUs (AMD EPYC).", "Together these used 4.9 vCPU-minutes."]}}